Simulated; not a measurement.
{"formula": "NaNiO2", "space_group": "C2/m", "property": "the elastic constants, and the bulk, shear and Young's moduli", "method": {"name": "small strains, starting from the crystal as relaxed in vdW-DF2", "program": "VASP 6.6.1", "run_in": "vdW-DF2", "as_run": ["VASP strained the relaxed crystal, in vdW-DF2."], "by_quantity": ["bulk modulus: vdW-DF2, Hill's mean"], "in_general": "The cell is strained slightly along each independent direction, its atoms are relaxed, and the elastic constants are read from the stresses, in the ground state's own method and magnetic order. The moduli are Hill's means for a dense polycrystal at 0 K. They say how a perfect crystal gives at first, and nothing of when it yields or breaks. Our DFT code, VASP or ABINIT gives the forces and stresses, and our own scripts fit the constants to them. Outside our DFT code they also relax the atoms, and they correct VASP's stress for its cutoff."}, "notes": ["VASP strained the relaxed crystal, in vdW-DF2."], "values": {"bulk_modulus_in_GPa": 102, "shear_modulus_in_GPa": 63, "Young's_modulus_in_GPa": 157}, "structure": {"cell": {"a": 5.584, "b": 2.911, "c": 5.673, "beta": 111.9}, "sites": [["Na", "2a", 0, 0, 0], ["Ni", "2d", 0, 0.5, 0.5], ["O", "4i", 0.2113, 0, 0.7003]], "relaxed_in": "vdW-DF2", "starting_structure": "a measured one from the Crystallography Open Database"}, "notes_on_the_results": {"notes": ["Elastic constants in GPa (atoms relaxed under strains of about 1%, x along a and y in the plane of a and b): C₁₁ = 147, C₁₂ = 73.9, C₁₃ = 49.5, C₂₂ = 278, C₂₃ = 59.5, C₃₃ = 177, C₄₄ = 59.1, C₅₅ = 56.7, C₆₆ = 72.7, C₁₅ = 12.7, C₂₅ = 11.1, C₃₅ = 11.0, C₄₆ = 16.6.", "A polycrystal, by Hill's mean: bulk modulus 102 GPa, shear modulus 63.2 GPa, Young's modulus 157 GPa, Poisson's ratio 0.24."]}, "run_times": {"this_calculation": ["The learned potential PET-OMat, finite-difference Hessian to precondition DFT's relaxation, 9 runs (4 atoms): 9 to 11 s each on 4 vCPUs (AMD EPYC), summing to 89 s.", "VASP, vdW-DF2 relaxation in a fixed cell for the elastic constants, 8 runs (4 atoms, 25×25×25 k-mesh, spin-polarised): from 1.9 h to 2.5 h (both of those: 3 steps) on 16 vCPUs, summing to 18 h.", "VASP, vdW-DF2 relaxation in a fixed cell for the elastic constants (4 atoms, 25×25×25 k-mesh, spin-polarised, 3 steps): 2.1 h on 32 vCPUs (AMD EPYC).", "Together these used 349 vCPU-hours."]}}